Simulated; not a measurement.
{"title": "Dissociative adsorption, on bare monoclinic HfO₂(-111): GaMe₃ dissociates at its bond to Me", "sort": "dissociative adsorption", "process": "Steps of this sort occur in chemical vapour and atomic layer deposition. These molecules and this surface are one of many combinations that were calculated for comparison, and need not be a working process.", "equation": "GaMe₃ → GaMe₂* + Me*", "notation": "A star marks what is bound to the surface. Me is methyl.", "surface": "bare monoclinic HfO₂(-111)", "molecules": ["GaMe₃, trimethylgallium (TMGa)"], "series": [{"series": "on several surfaces: GaMe₃ dissociates at its bond to Me", "what_changes": "the surface", "here": "bare monoclinic HfO₂(-111)"}, {"series": "on bare monoclinic HfO₂(-111): MMe₃ dissociates at its bond to Me", "what_changes": "the central atom M", "here": "Ga"}, {"series": "on bare monoclinic HfO₂(-111): GaL₃ dissociates at its bond to L", "what_changes": "the ligand L", "here": "Me"}], "method": {"slab": "The slab was cut from the bulk crystal, with 3 trilayers, of which the lowest is held. Its back is bare and relaxed. The cell has r²SCAN+rVV10's own lattice constants. For this record DFT relaxed all but the 36 held atoms of the slab's 108 (Hf₃₆O₇₂), in a periodic cell of 11.87 by 12.09 Å at 114° (1.31 nm²) that is 25 Å high. Any DFT that went into making the slab beforehand, as for its lattice constants, was done in our DFT code, another plane-wave PAW code.", "dft": "Plane-wave PAW DFT in VASP 6.6.1, with a cutoff of 500 eV, the Γ point alone, Gaussian smearing of 0.01 eV and a dipole correction. Each gas is one molecule in a box, at the same cutoff. The PAW datasets are VASP's C_GW_new, Ga_d, H_GW, Hf_sv_GW and O_GW_new, whose projectors are applied in real space on slabs. Structures were converged on r²SCAN+rVV10's own forces, to 0.03 eV/Å unless a doubt says otherwise, by our optimiser, in which a learned potential only chooses the next point. Each energy is then a single point from a fresh start, with its total moment held at a whole number. Where a closed shell on a slab had orbitals that polarise easily, or a narrow gap, a start with opposed moments was tried too, and a triplet if that won, if the gap was narrow or, in r²SCAN+rVV10, if one atom had filled and empty levels close together. A molecule with a small gap was tried at other total moments. Other methods began from r²SCAN+rVV10's moments, and on a slab kept an open shell's total. The lowest state is given, and that search can miss a lower one. The values in HSE06-D3(BJ), rev-vdW-DF2 and RPBE are such single points on r²SCAN+rVV10's structures, and not those methods' own minima or saddles. RPBE has no dispersion term, so can put a state that dispersion binds, as it does a large adsorbed molecule, far too high. Short launches in RPBE start each run, seed its spins, and print the charges of r²SCAN+rVV10's orbitals, which they then hold still. Their energies and forces, of which VASP can warn, aren't used.", "search": "Paths were searched with the potential PET-MAD (PET-MAD-S 1.6, learned from r²SCAN without spin), with D3(BJ) added. From 16 choices of reacting atoms it relaxed 214 poses with the bonds half made, tried to climb from 32 of them to saddles, and drove the bonds from 20 other starts, and found 22 paths, repeats included. The choices were of these sorts: with the molecule's Ga brought to an O atom bonded to two Hf, and its C to a Hf atom bonded to six O, across the bond between those; with the molecule's Ga brought to an O atom bonded to two Hf, and its C to a Hf atom bonded to six O; with the molecule's Ga brought to an O atom bonded to three Hf, and its C to a Hf atom bonded to six O, across the bond between those; with the molecule's Ga brought to an O atom bonded to three Hf, and its C to a Hf atom bonded to six O; with the molecule's Ga brought to an O atom bonded to four Hf, and its C to a Hf atom bonded to six O; with the molecule's Ga brought to an O atom bonded to four Hf, and its C to a Hf atom bonded to six O, across the bond between those. A second learned potential made 160 further searches for saddles and relaxed 200 poses of the adsorbed gas. The path that is given began as the second potential's proposal. 6 of the lowest paths were then tried in DFT. The record gives one that runs downhill from the gas if there is one, and otherwise the lowest, preferring those without side reactions. Each saddle has a negative curvature in DFT, and was followed down on both sides. A lower path, or another reaction altogether, may exist. Any barrier between the gas and the path's start wasn't searched for in DFT.", "zero_point_terms": "They are harmonic, from the vibrations of 15 atoms at and around the reacting bonds, with all the others held. Each is for r²SCAN+rVV10's own states, and needn't suit a method whose value is between others. None is given for a value whose free molecule isn't wholly among those atoms. DFT's are from central differences of 0.03 Å, which soften the turning of an X–H, so that a free H₂'s or HF's reads up to about 200i cm⁻¹. "}, "known_errors": ["This sort of step missed our check against measurements. Against 2 measured activation energies of water's and methanol's sticking on Si(001), with zero-point terms added, r²SCAN+rVV10 was off by 0.45 eV on average (123% of their mean size), and too low in each. On the same structures the error was 0.27 eV (74%) in HSE06-D3(BJ), 0.33 eV (92%) in rev-vdW-DF2, 0.15 eV (40%) in RPBE. An apparent activation energy of sticking is only a rough measure of the saddle's energy from the gas. No precursor was checked. These checks, and any counts of repeated searches, are from calculations in our DFT code, another code. On our DFT code's structures for 81 cases, VASP's barriers and energies differed from that code's by a mean 0.016 eV in r²SCAN+rVV10 (1.4% of their mean size), by 0.009 eV or less in HSE06-D3(BJ) and RPBE (under 1%), and by 0.031 eV in rev-vdW-DF2 (3%). In the 38 quickest of 64 cases that were repeated whole, r²SCAN+rVV10's values differed by a median 0.013 eV (1%). But three of those searches ended with another path or site, and had values up to fourfold, or 1.5 eV, apart.", "In 97 random steps of this kind, searched with one potential, a second search with twice the tries found a path more than 0.1 eV lower, or one with no barrier, in 16, where barriers averaged 0.9 eV. Three slower ones hadn't ended, and neither search can find a mechanism that wasn't among its routes.", "In our DFT code, a finer k-mesh moved barriers and reaction energies by under 0.01 eV on average (under 1%), and by 0.17 eV at most.", "Energies are electronic ones, extrapolated to no smearing, with no zero-point, thermal or entropy terms and no spin–orbit coupling. They hold for this slab and coverage, and the slab's size wasn't varied for this case."], "doubts": ["Some of these results are doubtful; see the notes after them."], "reacting_bonds": {"site_and_mechanism": "with the molecule's Ga brought to an O atom bonded to two Hf, and its C to a Hf atom bonded to six O, across the bond between those", "bonds_to_form": ["Ga109–O107", "C114–Hf97"], "bonds_to_break": ["Ga109–C114"], "bonds_free_to_break_or_stay": ["O107–Hf97"]}, "outcome": "One saddle was found on the path.", "values": [{"quantity": "barrier", "definition": "The energy of the saddle less that of the adsorbed complex. The path itself starts 0.05 eV above the latter, and no barrier between those two was calculated.", "eV": {"r²SCAN+rVV10": 0.46, "HSE06-D3(BJ)": 0.37, "rev-vdW-DF2": 0.37, "RPBE": 0.24}}, {"quantity": "saddle's energy from the gas", "definition": "The energy of the saddle less that of the reactants apart. It's negative where the saddle lies below the gas's level.", "eV": {"r²SCAN+rVV10": -1.17, "HSE06-D3(BJ)": -1.3, "rev-vdW-DF2": -0.9, "RPBE": 0.18}, "agreement": "The slab's 3 methods with dispersion agree on the sign, and span 0.40 eV, or 34% of r²SCAN+rVV10's value. RPBE, without dispersion, has the opposite sign to r²SCAN+rVV10."}, {"quantity": "reverse barrier", "definition": "The energy of the saddle less that of the path's end.", "eV": {"r²SCAN+rVV10": 0.11, "HSE06-D3(BJ)": 0.09, "rev-vdW-DF2": 0.07, "RPBE": -0.02}}, {"quantity": "adsorption energy", "definition": "The energy of the adsorbed complex less that of the reactants apart. It's negative where the gas binds, before it reacts. Only places near the reacting sites were searched.", "eV": {"r²SCAN+rVV10": -1.63, "HSE06-D3(BJ)": -1.67, "rev-vdW-DF2": -1.27, "RPBE": -0.06}, "agreement": "The slab's 3 methods with dispersion agree on the sign, and span 0.40 eV, or 25% of r²SCAN+rVV10's value. RPBE, without dispersion, has the same sign as r²SCAN+rVV10."}, {"quantity": "reaction energy", "definition": "The energy of the path's end less that of the reactants apart. It's negative where the step releases energy. The product is the minimum in which this path ends, and may not be the lowest.", "eV": {"r²SCAN+rVV10": -1.28, "HSE06-D3(BJ)": -1.4, "rev-vdW-DF2": -0.97, "RPBE": 0.2}, "agreement": "The slab's 3 methods with dispersion agree on the sign, and span 0.43 eV, or 34% of r²SCAN+rVV10's value. RPBE, without dispersion, has the opposite sign to r²SCAN+rVV10."}], "notes": ["A separate search over sites and conformers found no product of this equation alone that lies more than 0.05 eV below this path's.", "No rate is given, since the barrier or the vibrations that were calculated don't support one.", "HSE06-D3(BJ)'s exact exchange is on VASP's coarser grid (PRECFOCK = Fast). "], "states": {"about": "All of these are r²SCAN+rVV10's, unless a key names another method. An atom's number is its place in the cell, and a bonded neighbour is any atom within about 1.3 times the sum of the covalent radii, which at a saddle can be a mere contact. Energies count from the surface before the step, with any arriving gas far away. An imaginary wavenumber is from DFT's curvature along a direction that the optimiser's model gave, so its size is roughly a lower limit. Stiff vibrations are the harmonic ones above 1300 cm⁻¹, of the atoms around the reacting bonds alone. A slab's gap and edges are those of the whole thin slab at its k-points, surface states and underside included, so they aren't the material's own. Where a molecule has no bound empty level, its LUMO is a state of its box. The dipole is the whole cell's, and is positive where its positive end is on top. Bader's charges are from VASP's smooth valence density, in basins that critic2 found, and in tests lay up to 0.23 e from those of our DFT code (about 6% of Si's, and 10% of H's). ", "in_order": [{"state": "the surface before the step", "is": "a minimum", "lengths_Å": {"O107–Hf97": 1.97}, "bonded_neighbours_Å": {"Hf97": "O107 1.97, O73 1.99, O94 2.11, O76 2.24, O103 2.25, O100 2.25", "O107": "Hf97 1.97, Hf83 1.97"}, "bader_charges_e": {"Hf97": 2.62, "O107": -1.21}, "gap_eV": {"r²SCAN+rVV10": 4.52, "HSE06-D3(BJ)": 5.62}, "band_edges_from_the_vacuum_eV": {"r²SCAN+rVV10": {"highest_filled": -6.86, "lowest_empty": -2.34}, "HSE06-D3(BJ)": {"highest_filled": -7.56, "lowest_empty": -1.94}}, "dipole_e_Å": -0.01}, {"state": "the arriving gas", "is": "a molecule of GaC₃H₉", "lengths_Å": {"Ga109–C114": 1.96}, "stiff_vibrations_per_cm": [1441, 1448, 3015, 3089, 3116], "bonded_neighbours_Å": {"Ga109": "C110 1.96, C118 1.96, C114 1.96", "C114": "H116 1.09, H117 1.09, H115 1.10, Ga109 1.96"}, "bader_charges_e": {"Ga109": 1.25, "C114": -0.36}, "homo_lumo_gap_eV": {"r²SCAN+rVV10": 5.4, "HSE06-D3(BJ)": 6.14}}, {"state": "the adsorbed complex", "is": "a minimum off the path, the lowest that was found with the gas whole, which may lie at another site", "energy_eV": -1.63, "lengths_Å": {"Ga109–C114": 1.96, "Ga109–O107": 1.94, "Ga109–Hf97": 3.06}, "stiff_vibrations_per_cm": [1447, 1448, 3017, 3100, 3104], "bonded_neighbours_Å": {"Hf97": "O73 2.06, O107 2.08, O94 2.11, O76 2.22, O103 2.22, O100 2.25, C118 2.61", "O107": "Ga109 1.94, Hf83 2.01, Hf97 2.08", "Ga109": "O107 1.94, C114 1.96, C110 1.99, C118 2.09", "C114": "H115 1.09, H117 1.09, H116 1.09, Ga109 1.96"}, "bader_charges_e": {"Hf97": 2.65, "O107": -1.29, "Ga109": 1.41, "C114": -0.36, "sum over the atoms from the gas": 0.0}, "gap_eV": {"r²SCAN+rVV10": 3.94, "HSE06-D3(BJ)": 4.9}, "dipole_e_Å": -0.05, "other_bonds_since_the_reactants": "Hf97–C118 formed"}, {"state": "the path's start", "is": "a minimum", "energy_eV": -1.57, "lengths_Å": {"Ga109–O107": 1.95, "C114–Hf97": 2.69, "Ga109–C114": 2.08, "O107–Hf97": 2.06}}, {"state": "the saddle", "is": "a saddle", "energy_eV": -1.17, "lengths_Å": {"Ga109–O107": 1.84, "C114–Hf97": 2.26, "Ga109–C114": 3.18, "O107–Hf97": 2.15}, "angles_deg": {"C114–Ga109–O107": 62, "Hf97–O107–Ga109": 132, "Ga109–C114–Hf97": 82, "O107–Hf97–C114": 80}, "stiff_vibrations_per_cm": [1420, 1433, 2949, 3021, 3036], "bonded_neighbours_Å": {"Hf97": "O94 2.10, O107 2.15, O103 2.19, O73 2.20, O76 2.23, O100 2.33, C114 2.26", "O107": "Ga109 1.84, Hf83 2.03, Hf97 2.15", "Ga109": "O107 1.84, C118 1.94, C110 1.95", "C114": "H115 1.10, H116 1.10, H117 1.10, Hf97 2.26"}, "bader_charges_e": {"Hf97": 2.6, "O107": -1.29, "Ga109": 1.43, "C114": -0.4, "sum over the atoms from the gas": 0.11}, "gap_eV": {"r²SCAN+rVV10": 3.49, "HSE06-D3(BJ)": 4.46}, "dipole_e_Å": 0.14}, {"state": "the path's end", "is": "a minimum", "energy_eV": -1.28, "lengths_Å": {"Ga109–O107": 1.91, "C114–Hf97": 2.24, "Ga109–C114": 3.87, "O107–Hf97": 2.15}, "stiff_vibrations_per_cm": [1413, 1420, 2957, 3024, 3072], "bonded_neighbours_Å": {"Hf97": "O94 2.11, O107 2.15, O103 2.20, O73 2.22, O76 2.27, O100 2.34, C114 2.24", "O107": "Ga109 1.91, Hf83 2.01, Hf97 2.15", "Ga109": "O107 1.91, O104 2.14, C118 1.96, C110 1.96", "C114": "H115 1.10, H116 1.10, H117 1.10, Hf97 2.24"}, "bader_charges_e": {"Hf97": 2.6, "O107": -1.29, "Ga109": 1.47, "C114": -0.36, "sum over the atoms from the gas": 0.1}, "gap_eV": {"r²SCAN+rVV10": 3.25, "HSE06-D3(BJ)": 4.21}, "dipole_e_Å": -0.1, "other_bonds_since_the_reactants": "O104–Ga109 formed"}]}, "structures": {"about": "Positions in Å of the reacting groups and the atoms that hold them, with the vacuum along +z. The slab is periodic in its plane, so two bonded atoms may be printed a cell apart. The minima and saddles are r²SCAN+rVV10's.", "the path's start": "O73 0.36 9.99 12.33; O76 -2.37 10.91 12.64; Hf83 2.10 9.10 13.27; O94 0.70 12.47 13.72; Hf97 -0.58 10.85 13.94; O100 -1.73 8.91 14.20; O103 -1.69 12.76 14.27; O104 3.93 9.03 14.31; O107 1.10 9.98 14.76; Ga109 1.02 10.70 16.57; C110 2.13 12.35 16.52; H111 3.02 12.16 15.89; H112 2.53 12.64 17.49; H113 1.58 13.21 16.13; C114 -1.02 11.09 16.58; H115 -1.19 10.66 17.57; H116 -1.80 10.56 16.00; H117 -1.31 12.14 16.63; C118 1.46 9.19 17.75; H119 1.34 9.45 18.81; H120 0.81 8.33 17.54; H121 2.50 8.88 17.60", "the saddle": "O73 0.38 9.92 12.35; O76 -2.39 10.92 12.68; Hf83 2.09 9.08 13.20; O94 0.73 12.50 13.84; Hf97 -0.62 10.90 14.04; O100 -1.74 8.86 14.16; O103 -1.70 12.79 14.27; O104 3.90 9.05 14.37; O107 1.18 9.99 14.77; Ga109 1.95 9.92 16.44; C110 2.60 11.67 17.00; H111 3.60 11.86 16.60; H112 2.65 11.75 18.09; H113 1.92 12.44 16.62; C114 -1.10 10.79 16.25; H115 -0.85 9.83 16.72; H116 -2.18 10.95 16.44; H117 -0.60 11.60 16.80; C118 1.92 8.15 17.24; H119 1.15 8.10 18.01; H120 1.70 7.40 16.48; H121 2.88 7.92 17.72", "the path's end": "O73 0.36 9.91 12.33; O76 -2.39 10.91 12.69; Hf83 2.05 9.09 13.17; O94 0.74 12.49 13.85; Hf97 -0.60 10.88 14.08; O100 -1.74 8.84 14.15; O103 -1.69 12.78 14.27; O104 3.84 9.11 14.47; O107 1.22 9.97 14.78; Ga109 2.56 9.64 16.09; C110 3.17 11.33 16.87; H111 4.21 11.58 16.64; H112 3.06 11.29 17.95; H113 2.55 12.15 16.50; C114 -1.14 10.75 16.24; H115 -0.87 9.79 16.69; H116 -2.21 10.92 16.44; H117 -0.62 11.55 16.79; C118 2.33 7.89 16.93; H119 1.58 7.93 17.72; H120 1.99 7.14 16.20; H121 3.26 7.53 17.39"}, "notes_on_the_results": {"doubts": ["At the saddle none of the step's own bonds is clearly forming or breaking: each is either well beyond a bond's length or little changed by the unstable mode, in which Ga109 moves most. So it's either a very loose saddle or that of another motion on the way, such as a group's turning. Values that rest on it are this path's, and a better path may lie lower."]}, "run_times": ["search for the step's paths with the learned potential PET-MAD and D3(BJ) (121 atoms): 5,220 s on 16 vCPUs (Intel Xeon).", "first guesses at the step's saddles with the learned potential PET-MAD and D3(BJ) (121 atoms): 393 s on 16 vCPUs (Intel Xeon).", "searches for saddles and their ends with a learned potential, and not DFT, 3 runs (121 atoms): 27 to 252 s each on one shared H100.", "turning groups about their bonds, with no energies: 2 s on 4 vCPUs (AMD EPYC).", "relaxations with a learned potential, and not DFT, 2 runs (121 atoms): 29 to 48 s each on one shared H100.", "checks of the proposed structures with the learned potential PET-MAD and D3(BJ), 2 runs (121 atoms): 27 to 1,679 s each on 8 vCPUs (AMD EPYC).", "r²SCAN+rVV10 relaxation in VASP, with the learned potential PET-MAD choosing the steps, 9 runs (108 to 121 atoms): 615 to 1,135 s each on 32 vCPUs (AMD EPYC, Intel Xeon).", "r²SCAN+rVV10 single point in VASP, after a rough start in RPBE, 12 runs (108 to 121 atoms): 440 to 786 s each on 32 vCPUs (AMD EPYC, Intel Xeon).", "r²SCAN+rVV10 relaxation of a molecule in VASP, with the learned potential PET-MAD choosing the steps (13 atoms): 440 s on 8 vCPUs (AMD EPYC).", "r²SCAN+rVV10 single point of a molecule in VASP, after a rough start in RPBE (13 atoms): 241 s on 8 vCPUs (AMD EPYC).", "r²SCAN+rVV10 search for saddles and their ends in VASP, with the learned potential PET-MAD choosing the steps (121 atoms): 13,447 s on 32 vCPUs (Intel Xeon).", "search for the lowest product with the learned potential PET-MAD and D3(BJ) (121 atoms): 343 s on 16 vCPUs (Intel Xeon).", "rev-vdW-DF2 single point of a molecule in VASP, after a rough start in RPBE (13 atoms): 92 s on 8 vCPUs (AMD EPYC).", "RPBE single point of a molecule in VASP, after a rough start in RPBE (13 atoms): 66 s on 8 vCPUs (Intel Xeon).", "HSE06-D3(BJ) single point of a molecule in VASP, after a rough start in RPBE (13 atoms): 95 s on 8 vCPUs (Intel Xeon).", "rev-vdW-DF2 single point in VASP, after a rough start in RPBE, 4 runs (108 to 121 atoms): 409 to 678 s each on 16 vCPUs (AMD EPYC, Intel Xeon).", "RPBE single point in VASP, after a rough start in RPBE, 4 runs (108 to 121 atoms): 241 to 353 s each on 16 vCPUs (AMD EPYC, Intel Xeon).", "HSE06-D3(BJ) single point in VASP, after a rough start in RPBE, 4 runs (108 to 121 atoms): 1,516 to 4,094 s each on 32 vCPUs (AMD EPYC).", "r²SCAN+rVV10 force constants by finite differences in VASP, 4 runs (108 to 121 atoms): 5,916 to 15,870 s each on 32 vCPUs (AMD EPYC, Intel Xeon).", "r²SCAN+rVV10 force constants by finite differences in VASP (13 atoms): 3,369 s on 8 vCPUs (AMD EPYC)."]}